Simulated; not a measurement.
{"formula": "Mn3Rh13", "space_group": "Amm2", "property": "magnetic moments under pressure", "method": {"name": "r²SCAN, from cells of slightly less and more volume with the shape and atoms relaxed, at 0 K", "program": "dft", "known_error": "In our tests of r²SCAN on three strongly magnetic metals, the net moment's fall with pressure was within 12% of the measured one in two of them, but three times too small in YFe₂, and in 29 crystals whose d ln m/d ln V was 1 or more, another meta-GGA found no magnetic order in half, and typically differed by a factor of two in the rest."}, "notes": ["The remaining notes are on the crystal's structure and ground state.", "r²SCAN can give a metal moments that are too large, or that the real one lacks, and can choose the wrong order."], "structure": {"cell": {"a": 7.634, "b": 7.553, "c": 7.619}, "sites": [["Mn", "2a", 0, 0, 0], ["Mn", "4c", 0.2516, 0, 0.2551], ["Rh", "2a", 0, 0, 0.5066], ["Rh", "2b", 0.5, 0, 0.0015], ["Rh", "2b", 0.5, 0, 0.5035], ["Rh", "4c", 0.2497, 0, 0.7535], ["Rh", "4d", 0, 0.2484, 0.2525], ["Rh", "4e", 0.5, 0.2502, 0.2541], ["Rh", "8f", 0.2505, 0.2498, 0.0036]], "relaxed_in": "r²SCAN", "starting_structure": "a calculated one from the Alexandria database"}, "values": {"log_moment_slope_with_log_volume": 0.93, "hydrostatic_bulk_modulus_GPa": 231}, "ground_state": {"method": "r²SCAN", "program": "dft", "energy_above_hull_meV_per_atom": 22, "magnetic_order": "antiferromagnetic"}, "notes_on_the_results": {"notes": ["With 2% less and more volume (steps of 0.02 in ln V), and the shape and atoms relaxed, in the same magnetic order, the pressure changes by +4.86 and −4.39 GPa, which is a bulk modulus of 231 GPa. Each 1% of volume changes a by 0.34%, b by 0.33% and c by 0.33%.", "The integral of the spin density's size, which is 0.87 μB per atom, changes by −1.89% when squeezed and by +1.84% when stretched, so d ln m/d ln V is 0.93."]}, "run_times": {"this_property": ["r²SCAN relaxation in a fixed cell, 6 runs (32 atoms, 196 k-points, spin-polarised): from 2.5 min (1 step) to 10 min (3 steps) on 16 vCPUs (Intel Xeon), summing to 33 min."]}}